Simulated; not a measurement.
{"series": "Substitutional Ti at the 90° Shockley partial (single period) in diamond-cubic elements", "what_changes": "the host", "about": "These values are gathered from the members' own records, and the series may have further members that aren't given here. A pair of members is compared in the methods that have both. The methods disagree on it if two put it in opposite orders, each by more than any stated margin, and it's otherwise too close to tell if one is within that margin. Signs are counted likewise. A percentage is null where the mean size is within the margin. Agreement between methods doesn't show that they're right.", "quantities": [{"quantity": "the binding energy at the best place found, with the Fermi level at mid-gap unless a note says otherwise, in eV (positive for attraction)", "methods_and_checks": ["Plane-wave PAW DFT, on periodic arrays of dislocations 1 to 4 nm apart. r²SCAN relaxed the structures, and the other methods are single points. This kind of calculation missed its small check against measurements. In Si, r²SCAN binds neutral O 44% and neutral B 90% more strongly than measured, and neutral Au 53% more weakly, though measurements average over sites. A weaker check of sites, mostly against images of nitride alloys, passed with 9 of 10: in eight cases in GaN, AlN and diamond (four from one experiment) r²SCAN puts the solute on the observed side of the core, as its size alone would, and in GaN it picks the dislocation that gathers more Al, but not the one that gathers more Mg. Binding energies in other hosts, and the charge levels, are unchecked."], "members": [{"member": "Si", "note": "Its record lists doubts.", "r²SCAN": 1.45, "HSE06": 1.46, "dielectric-dependent r²SCAN hybrid": 1.42}, {"member": "Ge", "note": "Its charge is 0 at the core and −1 in the perfect crystal. Its record lists doubts.", "r²SCAN": 1.37, "HSE06": 1.23, "dielectric-dependent r²SCAN hybrid": 1.27}], "agreement": {"margin": 0.03, "all methods": {"on_each_member's_sign": {"agree": 2, "disagree": 0}, "on_each_pair's_order": {"agree": 1, "disagree": 0}}, "HSE06 against r²SCAN": {"on_each_member's_sign": {"agree": 2, "disagree": 0}, "on_each_pair's_order": {"agree": 1, "disagree": 0}, "mean_difference": -0.065, "mean_absolute_difference_as_percent_of_the_mean_size": 5.3, "mean_absolute_difference_in_changes_between_members_as_percent_of_their_mean_size": 187.5}, "dielectric-dependent r²SCAN hybrid against r²SCAN": {"on_each_member's_sign": {"agree": 2, "disagree": 0}, "on_each_pair's_order": {"agree": 1, "disagree": 0}, "mean_difference": -0.065, "mean_absolute_difference_as_percent_of_the_mean_size": 4.6, "mean_absolute_difference_in_changes_between_members_as_percent_of_their_mean_size": 87.5}}}]}